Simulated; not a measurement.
{"formula": "LiCaGe", "space_group": "Pnma", "property": "relaxed structure and formation energy", "method": {"name": "r²SCAN", "program": "dft", "known_error": "On alloys and other crystals with few anions or none in our tests, it missed measured formation enthalpies by 0.05 eV per atom and volumes by 1.5% on average. Its competing phases and elements may have used one too. Put on one zero, their energies agreed within 0.13 meV per atom in nine of ten, but about one magnetic run in fifty ended in another state."}, "notes": ["A learned potential took the relaxation's first steps, and DFT finished it. No distortion of lower symmetry was looked for, except any that an order of spins or orbitals brings, so the crystal may be unstable against one.", "The hull is built from a list of measured and predicted phases of these elements, in the same method. Most of those were relaxed by a learned potential and then loosely by DFT, which in a few left the potential's cell as it was.", "The states at the Fermi level are averaged over about 0.1 eV.", "The formation energy is relative to bcc Li, fcc Ca and diamond Ge."], "values": {"formation_energy_eV_per_atom": -0.529, "energy_above_hull_meV_per_atom": 70, "cohesive_energy_eV_per_atom": 3.04, "band_gap_eV": 0.0, "states_at_fermi_level_per_eV_per_atom": 0.58, "unenhanced_sommerfeld_coefficient_mJ_per_K2_per_mol_of_atoms": 1.37, "density_g_per_cm3": 3.08, "volume_Å3_per_atom": 21.49, "magnetic_order": "none", "dimensions_of_bonding": 3, "is_polar": false, "nearest_neighbours_Å": {"Li–Ge": 2.63, "Li–Ca": 3.11}, "neighbours": {"Li": "4 Ge (2 at 2.63, 1 at 2.75 and 1 at 2.76 Å) and 6 Ca at 3.11 to 3.40 Å", "Ca": "6 Li at 3.11 to 3.40 Å, 6 Ge at 3.13 to 3.43 Å and 2 Ca at 3.68 Å", "Ge": "4 Li (2 at 2.63, 1 at 2.75 and 1 at 2.76 Å) and 6 Ca at 3.13 to 3.43 Å"}, "shortest_distances_of_other_pairs_Å": {"Li–Li": 3.57}, "lowest_mixture_of_other_formulas": [{"formula": "Li2CaGe", "space_group": "Pmmn", "share_of_atoms": 0.533, "formation_energy_eV_per_atom": -0.516, "structure_is_from": "OQMD"}, {"formula": "LiCa3Ge3", "space_group": "C2/m", "share_of_atoms": 0.467, "formation_energy_eV_per_atom": -0.693, "structure_is_from": "our own calculations"}], "energy_above_that_mixture_meV_per_atom": 70}, "structure": {"cell": {"a": 7.227, "b": 4.497, "c": 7.936}, "sites": [["Li", "4c", 0.1722, 0.25, 0.0775], ["Ca", "4c", 0.0041, 0.25, 0.7056], ["Ge", "4c", 0.2914, 0.25, 0.4081]], "relaxed_in": "r²SCAN", "before_relaxation": {"source": "a calculated one from the Materials Cloud three-dimensional crystals database, as copied in the data set Massive Atomic Diversity", "space_group": "Pnma", "cell": {"a": 7.134, "b": 4.483, "c": 7.841}, "sites": [["Li", "4c", 0.1773, 0.25, 0.0795], ["Ca", "4c", 0.0021, 0.25, 0.7062], ["Ge", "4c", 0.2936, 0.25, 0.4096]]}}, "notes_on_the_results": {"notes": ["Another structure of this formula, one built by analogy with a form of LiCaSn, in space group P-6m2, lies 41 meV per atom below the crystal. That structure has a formation energy of −0.570 eV per atom and 21.4 Å³ per atom, and is listed with 9 atoms in its primitive cell. On its own mesh of k-points, that structure's gap is zero in r²SCAN.", "No lower state came from starting with parallel or opposed spins."]}, "run_times": {"relaxation_and_ground_state": ["r²SCAN single point, 6 runs (12 atoms): from 14 s (128 k-points, light settings) to 39 s (128 k-points, spin-polarised, light settings) on 4 vCPUs (AMD EPYC), summing to 2.5 min.", "r²SCAN single point, 4 runs: from 9 s (12 atoms, 128 k-points, spin-polarised, light settings) to 18 s (24 atoms, 64 k-points, spin-polarised, light settings) on 16 vCPUs (AMD EPYC), summing to 54 s.", "r²SCAN relaxation (12 atoms, 144 k-points, 6 steps): 12 s on 16 vCPUs (AMD EPYC).", "r²SCAN single point with band energies (12 atoms, 168 k-points, bands at 170 k-points): 10 s on 16 vCPUs (AMD EPYC).", "Together these used 30 vCPU-minutes."]}}